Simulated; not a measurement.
{"formula": "Sr2PtAu2", "space_group": "C2/m", "property": "electric field gradients and quadrupole couplings", "method": {"name": "r²SCAN", "program": "dft", "known_error": "These runs use's own PAW data, which differ from the ground state's."}, "notes": ["The gradients are for atoms at rest. Vzz is the tensor's principal value of largest size. A coupling is the size of eQVzz/h, for the isotope's tabulated quadrupole moment Q (Stone, IAEA, INDC(NDS)-0833, 2021). A site's number counts its element's sites in the structure's order.", "Spin–orbit coupling is left out, which can move the gradients at and beside Pt and Au. In our tests it moved some heavy elements' by next to nothing, and Bi's in Bi₂Se₃ by over half.", "We haven't compared a gradient at Pt with measurement, so the known error doesn't cover it."], "caution": "Some of these results are doubtful; see the notes after them.", "values": {"sites": {"Sr1": {"Vzz_1e21_V_per_m2": 3.87, "asymmetry": 0.82, "isotope": "87Sr", "quadrupole_coupling_size_MHz": 28.5, "highest_NQR_line_MHz": 4.48}, "Sr2": {"Vzz_1e21_V_per_m2": 2.38, "asymmetry": 0.46, "isotope": "87Sr", "quadrupole_coupling_size_MHz": 17.6, "highest_NQR_line_MHz": 2.88}, "Pt": {"Vzz_1e21_V_per_m2": 19.7, "asymmetry": 0.24}, "Au1": {"Vzz_1e21_V_per_m2": 32.9, "asymmetry": 0.11, "Vzz_axis": "at 87° to its shortest bond (to Pt)", "isotope": "197Au", "quadrupole_coupling_size_MHz": 435, "highest_NQR_line_MHz": 218}, "Au2": {"Vzz_1e21_V_per_m2": -22.7, "asymmetry": 0.58, "Vzz_axis": "towards a neighbouring Pt", "isotope": "197Au", "quadrupole_coupling_size_MHz": 301, "highest_NQR_line_MHz": 158}}}, "structure": {"cell": {"a": 11.382, "b": 4.424, "c": 11.99, "beta": 118}, "sites": [["Sr", "4i", 0.053, 0, 0.3615], ["Sr", "4i", 0.1977, 0, 0.1133], ["Pt", "4i", 0.2738, 0, 0.6894], ["Au", "4i", 0.3695, 0, 0.4161], ["Au", "4i", 0.4785, 0, 0.112]], "relaxed_in": "r²SCAN", "starting_structure": "a calculated one from the Alexandria database"}, "ground_state": {"method": "r²SCAN", "program": "dft", "energy_above_hull_meV_per_atom": 44, "magnetic_order": "none"}, "notes_on_the_results": {"notes": ["By Löwdin's projections in the DFT code, Au1's d orbitals hold 9.69 electrons, and dxy + dx²−y² − (dxz + dyz)/2 − dz² is −0.02, with z along the axis of Vzz; Au2's d orbitals hold 9.72 electrons, and dxy + dx²−y² − (dxz + dyz)/2 − dz² is +0.02, with z along the axis of Vzz. These counts move charge from anions to cations, so they compare only between sites with like neighbours, and to about 0.03 electron. A positive imbalance makes Vzz more positive, but uneven p orbitals, which aren't counted, often outweigh it.", "The gradient at Pt is what is left of large parts that cancel.", "The gradient at Au1 and Au2 is less sure than the known error says. Those of linear gold(I) were 11 to 38% too small, and those of square-planar gold(III) up to 1.9 mm/s off, most of all where the measured one is near zero.", "At Sr1, Sr2 and Pt, a coarser mesh of k-points may change the gradient by up to a quarter, or by 0.04 × 10²¹ V/m² where it is small.", "Where the asymmetry is near 1, Vzz's sign and axis say little."]}, "run_times": {"this_property": ["r²SCAN single point with electric field gradients (10 atoms, 1,600 k-points): 2.5 min on 16 vCPUs (Intel Xeon).", "r²SCAN single point with electric field gradients on a coarser k-mesh as a check (10 atoms, 864 k-points): 74 s on 16 vCPUs (Intel Xeon).", "r²SCAN single point (10 atoms, 400 k-points): 21 s on 16 vCPUs (AMD EPYC).", "Together these used 65 vCPU-minutes."]}}